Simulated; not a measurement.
{"material": "PbHfO₃/SrZr₀.₇₅Sn₀.₂₅O₃ on PbHfO₃(001)", "family": "junctions of perovskite oxides", "design": {"substrate": "PbHfO3", "face": "001", "first": "PbHfO3", "second": "SrZr0.75Sn0.25O3"}, "junction": "PbHfO₃/SrZr₀.₇₅Sn₀.₂₅O₃ on PbHfO₃(001)", "structure": "perovskite", "substrate": "PbHfO₃", "face": "(001)", "method": {"program": "dft", "version": "0.2.0 for most permittivities and relaxations of superlattices", "settings": "PAW at 520 eV. Each layer is relaxed in r²SCAN as a strained bulk crystal. Its band edges are those of a dielectric-dependent hybrid, which is PBE0 with its share of exact exchange set once to the inverse of the layer's electronic permittivity in r²SCAN. r²SCAN adds the shifts from a finer k-mesh and from spin–orbit coupling. The potentials at the atoms of an r²SCAN superlattice line up the two layers, whose middles are held while the interfaces relax, and the barriers are the mean of its two interfaces'."}, "check_against_measurements": {"summary": "The barrier for holes was compared with five measured junctions (Schafranek et al., 2011; Treske et al., 2015; Baniecki et al., 2017; Kim et al., 2019; Hoffmann et al., 2026), which are too few for a verdict. Two of the five are photoemission values that their authors think 0.3 and 0.4 eV too small, and two more junctions were left out since laboratories disagree. Its mean error was 0.58 eV in a value, more than the measured values' mean size of 0.34 eV, and 0.43 eV in a change between two junctions, which beats predicting no change (0.73 eV) only through one of the five. Two barriers calculated as 1.1 eV were measured as 0.16 and 0.30 eV, and one calculated as −0.54 eV as 0.15 eV. HSE06, which hadn't been chosen beforehand, did better on the same five, with 0.37 eV in a value and 0.16 eV in a change. The barrier for electrons did worse than predicting no change, with a mean error of 1.2 eV on six junctions, whose values were derived from valence offsets and gaps, or from tunnelling fits that their authors call underestimates (Kim et al., 2017 and 2019; Cho et al., 2021). Alloys and the gaps are unchecked.", "properties": {"barrier for holes": {"bar": "missed, with too few cases, an error in a change of 0.43 eV, against a bar of 0.35 and 0.73 for predicting no change, and an error in a value of 0.58 eV, against a bar of 0.17", "least_change_taken_as_resolved": "0.75 eV"}}, "failed": {"barrier for electrons": "an error in a change of 0.83 eV, against a bar of 0.13 and 0.27 for predicting no change"}}, "warnings": "An alloy is one small ordered cell, the interfaces are undoped, and the atoms don't vibrate. Whether a layer could be grown, or would relax its strain, separate or take another structure, is untested. Each bulk layer keeps a centre of inversion, so a ferroelectric is calculated unpolarised. The superlattice's free planes can polarise. In five junctions with a titanate, barring their moves in the plane changed the r²SCAN line-up by up to 0.05 eV. Relaxed in the DFT code's r²SCAN, eleven alloys' lattice constants lay from 0.1% below to 0.8% above the interpolated ones, so an alloy's strains can be out by that much. Two B cations in equal amounts are in rock-salt order, whose gap may be far from a random alloy's. The layers share an AO plane at one interface and a BO₂ plane at the other, and the barriers are the mean of the two. Those planes leave no charge even where the cations' valences differ, so any electron gas is left out.", "definitions": "The barrier for electrons is the second layer's conduction edge less the first's, and that for holes is the first's valence edge less the second's. Of the four methods, the last is the result, and the only one that the check against measurements speaks of. The substrate only sets the lattice in the plane. Strain is positive under tension, against a lattice that in an alloy is interpolated linearly between calculated ones.", "barriers_from_the_first_layer_into_the_second_eV": {"r²SCAN": {"electrons": 0.677, "holes": 0.662}, "HSE06": {"electrons": 0.84, "holes": 0.976}, "dielectric-dependent hybrid": {"electrons": 1.044, "holes": 1.311}, "that hybrid with spin–orbit coupling": {"electrons": 1.41, "holes": 1.302}}, "calculated_alignment": "straddling (type I)", "layers": [{"material": "PbHfO₃", "is_an_ordered_model_of_an_alloy": false, "strains_along_the_cell_vectors_in_the_plane_percent": [0.0, 0.0], "principal_strains_in_the_plane_percent": [0.0, 0.0], "strain_along_the_growth_percent": -0.1, "mean_bonds_A": {"Hf–O": 2.089}, "mean_B_O_B_angles_degrees": {"in the plane": 159.4, "across the plane": 159.1}, "electronic_permittivity_r2scan": 5.77, "share_of_exact_exchange": 0.173, "orbitals_of_the_edges_r2scan": {"valence": {"O 2p": 0.765, "Pb 6s": 0.226}, "conduction": {"O 2s": 0.151, "O 2p": 0.065, "Hf 5s": 0.009, "Hf 6s": 0.007, "Hf 5d": 0.074, "Pb 6p": 0.692}}, "gap_eV": {"r²SCAN": 3.124, "HSE06": 3.696, "dielectric-dependent hybrid": 3.843, "that hybrid with spin–orbit coupling": 3.484}, "structure_before_relaxing_A": {"symbols": ["O", "O", "O", "O", "O", "O", "O", "O", "O", "O", "O", "O", "Hf", "Hf", "Hf", "Hf", "Pb", "Pb", "Pb", "Pb"], "cell": [[5.814, 0.0, 0.0], [0.0, 5.814, 0.0], [0.0, 0.0, 8.222]], "positions": [[1.30815, 1.59885, -0.205556], [4.21515, 1.30815, 0.205556], [1.59885, 4.50585, -0.205556], [4.50585, 4.21515, 0.205556], [0.290692, 0.0, 2.0555], [2.616308, 2.907, 2.0555], [1.30815, 1.59885, 4.316556], [4.21515, 1.30815, 3.905444], [1.59885, 4.50585, 4.316556], [4.50585, 4.21515, 3.905444], [-0.290692, 0.0, 6.1665], [3.197692, 2.907, 6.1665], [0.0, 0.0, 0.0], [2.907, 2.907, 0.0], [0.0, 0.0, 4.111], [2.907, 2.907, 4.111], [2.907, 0.0, 2.0555], [0.0, 2.907, 2.0555], [2.907, 0.0, 6.1665], [0.0, 2.907, 6.1665]]}, "structure_after_relaxing_A": {"symbols": ["O", "O", "O", "O", "O", "O", "O", "O", "O", "O", "O", "O", "Hf", "Hf", "Hf", "Hf", "Pb", "Pb", "Pb", "Pb"], "cell": [[5.814, 0.0, 0.0], [0.0, 5.814, 0.0], [0.0, 0.0, 8.213996]], "positions": [[1.283316, 1.622323, 7.927614], [4.190316, 1.284677, 0.286381], [1.623684, 4.529323, 7.927614], [4.530684, 4.191677, 0.286381], [0.377226, 0.03562, 2.053499], [2.529774, 2.94262, 2.053499], [1.283316, 1.622323, 4.393379], [4.190316, 1.284677, 3.820616], [1.623684, 4.529323, 4.393379], [4.530684, 4.191677, 3.820616], [5.436774, -0.03562, 6.160497], [3.284226, 2.87138, 6.160497], [0.0, -0.0, 0.0], [2.907, 2.907, 0.0], [0.0, -0.0, 4.106998], [2.907, 2.907, 4.106998], [2.946276, -0.061024, 2.053499], [-0.039276, 2.845976, 2.053499], [2.867724, 0.061024, 6.160497], [0.039276, 2.968024, 6.160497]]}}, {"material": "SrZr₀.₇₅Sn₀.₂₅O₃", "is_an_ordered_model_of_an_alloy": true, "strains_along_the_cell_vectors_in_the_plane_percent": [0.41, 0.41], "principal_strains_in_the_plane_percent": [0.41, 0.41], "strain_along_the_growth_percent": -0.31, "mean_bonds_A": {"Zr–O": 2.098, "Sn–O": 2.074}, "mean_B_O_B_angles_degrees": {"in the plane": 157.7, "across the plane": 156.4}, "electronic_permittivity_r2scan": 4.14, "share_of_exact_exchange": 0.242, "orbitals_of_the_edges_r2scan": {"valence": {"O 2p": 0.99}, "conduction": {"O 2p": 0.018, "Zr 4d": 0.978}}, "gap_eV": {"r²SCAN": 4.463, "HSE06": 5.511, "dielectric-dependent hybrid": 6.198, "that hybrid with spin–orbit coupling": 6.196}, "structure_before_relaxing_A": {"symbols": ["O", "O", "O", "O", "O", "O", "O", "O", "O", "O", "O", "O", "Zr", "Zr", "Zr", "Sn", "Sr", "Sr", "Sr", "Sr"], "cell": [[5.814, 0.0, 0.0], [0.0, 5.814, 0.0], [0.0, 0.0, 8.167703]], "positions": [[1.30815, 1.59885, -0.2042], [4.21515, 1.30815, 0.2042], [1.59885, 4.50585, -0.2042], [4.50585, 4.21515, 0.2042], [0.290689, 0.0, 2.041926], [2.616311, 2.907, 2.041926], [1.30815, 1.59885, 4.288052], [4.21515, 1.30815, 3.879652], [1.59885, 4.50585, 4.288052], [4.50585, 4.21515, 3.879652], [-0.290689, 0.0, 6.125778], [3.197689, 2.907, 6.125778], [0.0, 0.0, 0.0], [2.907, 2.907, 0.0], [0.0, 0.0, 4.083852], [2.907, 2.907, 4.083852], [2.907, 0.0, 2.041926], [0.0, 2.907, 2.041926], [2.907, 0.0, 6.125778], [0.0, 2.907, 6.125778]]}, "structure_after_relaxing_A": {"symbols": ["O", "O", "O", "O", "O", "O", "O", "O", "O", "O", "O", "O", "Zr", "Zr", "Zr", "Sn", "Sr", "Sr", "Sr", "Sr"], "cell": [[5.814, 0.0, 0.0], [-0.0, 5.814, 0.0], [0.003633, 0.004677, 8.162522]], "positions": [[1.243098, 1.674125, 7.856232], [4.146185, 1.239569, 0.301218], [1.671448, 4.579107, 7.861305], [4.574535, 4.144551, 0.30629], [0.419042, 0.099631, 2.043672], [2.492642, 2.996197, 2.057934], [1.307367, 1.622927, 4.393042], [4.193014, 1.305218, 3.778158], [1.624619, 4.513458, 4.384364], [4.510266, 4.19575, 3.76948], [5.398591, -0.094955, 6.118851], [3.324991, 2.82248, 6.104589], [0.0, -0.0, 0.0], [2.907, 2.907, 0.0], [0.001816, 0.002338, 4.081261], [2.908816, 2.909338, 4.081261], [2.935604, -0.157071, 2.059073], [-0.035012, 2.755071, 2.055059], [2.882029, 0.161748, 6.103449], [0.038645, 3.063605, 6.107463]]}}], "superlattice": {"thicknesses_A": {"PbHfO₃": 22.6, "SrZr₀.₇₅Sn₀.₂₅O₃": 26.5}, "atoms_held": [1, 3, 6, 8, 11, 14, 17, 20, 23, 26, 29, 31, 34, 36, 39, 42, 45, 48, 51, 53, 56, 59, 63, 66, 70, 73, 76, 79, 82, 85, 89, 92, 95, 98, 102, 105, 108, 111, 115, 118], "structure_before_relaxing_A": {"symbols": ["O", "O", "O", "O", "O", "O", "O", "O", "O", "O", "O", "O", "O", "O", "O", "O", "O", "O", "O", "O", "O", "O", "O", "O", "O", "O", "O", "O", "O", "O", "O", "O", "O", "Hf", "Hf", "Hf", "Hf", "Hf", "Hf", "Hf", "Hf", "Hf", "Hf", "Hf", "Pb", "Pb", "Pb", "Pb", "Pb", "Pb", "Pb", "Pb", "Pb", "Pb", "Pb", "O", "O", "O", "O", "O", "O", "O", "O", "O", "O", "O", "O", "O", "O", "O", "O", "O", "O", "O", "O", "O", "O", "O", "O", "O", "O", "O", "O", "O", "O", "O", "O", "O", "O", "O", "O", "O", "O", "O", "Zr", "Zr", "Zr", "Zr", "Zr", "Zr", "Zr", "Zr", "Zr", "Zr", "Sn", "Sn", "Sn", "Sr", "Sr", "Sr", "Sr", "Sr", "Sr", "Sr", "Sr", "Sr", "Sr", "Sr", "Sr", "Sr"], "cell": [[5.814, 0.0, 0.0], [0.0, 5.814, 0.0], [0.011807, 0.0152, 49.116685]], "positions": [[1.295123, 1.637523, 48.830304], [1.283316, 1.622323, 7.927614], [1.283316, 1.622323, 16.14161], [4.190316, 1.284677, 8.500377], [4.190316, 1.284677, 16.714373], [1.635491, 4.544523, 48.830304], [1.623684, 4.529323, 7.927614], [1.623684, 4.529323, 16.14161], [4.530684, 4.191677, 8.500377], [4.530684, 4.191677, 16.714373], [0.377226, 0.03562, 2.053499], [0.377226, 0.03562, 10.267495], [0.377226, 0.03562, 18.481491], [2.529774, 2.94262, 2.053499], [2.529774, 2.94262, 10.267495], [2.529774, 2.94262, 18.481491], [1.283316, 1.622323, 4.393379], [1.283316, 1.622323, 12.607375], [1.283316, 1.622323, 20.821371], [4.190316, 1.284677, 3.820616], [4.190316, 1.284677, 12.034612], [4.190316, 1.284677, 20.248608], [1.623684, 4.529323, 4.393379], [1.623684, 4.529323, 12.607375], [1.623684, 4.529323, 20.821371], [4.530684, 4.191677, 3.820616], [4.530684, 4.191677, 12.034612], [4.530684, 4.191677, 20.248608], [5.436774, 5.77838, 6.160497], [5.436774, 5.77838, 14.374493], [3.284226, 2.87138, 6.160497], [3.284226, 2.87138, 14.374493], [3.284226, 2.87138, 22.588489], [0.0, 0.0, 0.0], [5.814, 5.814, 8.213996], [5.814, 5.814, 16.427992], [2.907, 2.907, 8.213996], [2.907, 2.907, 16.427992], [5.814, 5.814, 4.106998], [5.814, 5.814, 12.320994], [5.814, 5.814, 20.53499], [2.907, 2.907, 4.106998], [2.907, 2.907, 12.320994], [2.907, 2.907, 20.53499], [2.946276, 5.752976, 2.053499], [2.946276, 5.752976, 10.267495], [2.946276, 5.752976, 18.481491], [5.774724, 2.845976, 2.053499], [5.774724, 2.845976, 10.267495], [5.774724, 2.845976, 18.481491], [2.867724, 0.061024, 6.160497], [2.867724, 0.061024, 14.374493], [0.039276, 2.968024, 6.160497], [0.039276, 2.968024, 14.374493], [0.039276, 2.968024, 22.588489], [1.240373, 1.670618, 24.322829], [1.244006, 1.675295, 32.485351], [1.247639, 1.679972, 40.647873], [4.147093, 1.240739, 24.930337], [4.150726, 1.245416, 33.092859], [4.154359, 1.250093, 41.255381], [4.146185, 1.239569, 0.301218], [1.668723, 4.5756, 24.327902], [1.672356, 4.580277, 32.490424], [1.675989, 4.584954, 40.652946], [4.575443, 4.145721, 24.935409], [4.579076, 4.150398, 33.097931], [4.582709, 4.155075, 41.260453], [4.574535, 4.144551, 0.30629], [0.41995, 0.100801, 26.672791], [0.423583, 0.105478, 34.835313], [0.427216, 0.110155, 42.997835], [2.49355, 2.997367, 26.687053], [2.497183, 3.002044, 34.849575], [2.500816, 3.006721, 43.012097], [1.308275, 1.624097, 29.022161], [1.311908, 1.628774, 37.184683], [1.315541, 1.633451, 45.347205], [4.193922, 1.306388, 28.407277], [4.197555, 1.311065, 36.569799], [4.201188, 1.315742, 44.732321], [1.625527, 4.514628, 29.013483], [1.62916, 4.519305, 37.176005], [1.632793, 4.523982, 45.338527], [4.511174, 4.19692, 28.398599], [4.514807, 4.201597, 36.561121], [4.51844, 4.206274, 44.723643], [5.395866, 5.715538, 22.585448], [5.399499, 5.720215, 30.74797], [5.403132, 5.724892, 38.910492], [5.406765, 5.729569, 47.073014], [3.325899, 2.82365, 30.733708], [3.329532, 2.828327, 38.89623], [3.333165, 2.833004, 47.058752], [5.814908, 5.81517, 24.629119], [5.818541, 5.819847, 32.791641], [5.822174, 5.824524, 40.954163], [2.907908, 2.90817, 24.629119], [2.911541, 2.912847, 32.791641], [2.915174, 2.917524, 40.954163], [2.907, 2.907, -0.0], [5.816724, 5.817508, 28.71038], [5.820357, 5.822185, 36.872902], [5.82399, 5.826862, 45.035424], [2.909724, 2.910508, 28.71038], [2.913357, 2.915185, 36.872902], [2.91699, 2.919862, 45.035424], [2.936512, 5.658099, 26.688192], [2.940145, 5.662776, 34.850714], [2.943778, 5.667453, 43.013236], [5.779896, 2.756241, 26.684178], [5.783529, 2.760918, 34.8467], [5.787162, 2.765595, 43.009222], [2.879304, 0.158241, 22.570046], [2.882937, 0.162918, 30.732568], [2.88657, 0.167595, 38.89509], [2.890203, 0.172272, 47.057612], [0.039553, 3.064775, 30.736582], [0.043186, 3.069452, 38.899104], [0.046819, 3.074129, 47.061626]]}, "structure_after_relaxing_A": {"symbols": ["O", "O", "O", "O", "O", "O", "O", "O", "O", "O", "O", "O", "O", "O", "O", "O", "O", "O", "O", "O", "O", "O", "O", "O", "O", "O", "O", "O", "O", "O", "O", "O", "O", "Hf", "Hf", "Hf", "Hf", "Hf", "Hf", "Hf", "Hf", "Hf", "Hf", "Hf", "Pb", "Pb", "Pb", "Pb", "Pb", "Pb", "Pb", "Pb", "Pb", "Pb", "Pb", "O", "O", "O", "O", "O", "O", "O", "O", "O", "O", "O", "O", "O", "O", "O", "O", "O", "O", "O", "O", "O", "O", "O", "O", "O", "O", "O", "O", "O", "O", "O", "O", "O", "O", "O", "O", "O", "O", "O", "Zr", "Zr", "Zr", "Zr", "Zr", "Zr", "Zr", "Zr", "Zr", "Zr", "Sn", "Sn", "Sn", "Sr", "Sr", "Sr", "Sr", "Sr", "Sr", "Sr", "Sr", "Sr", "Sr", "Sr", "Sr", "Sr"], "cell": [[5.814, 0.0, 0.0], [0.0, 5.814, 0.0], [0.011807, 0.0152, 49.116685]], "positions": [[1.31069, 1.606993, 48.760145], [1.283316, 1.622323, 7.927614], [1.281029, 1.626332, 16.131522], [4.190316, 1.284677, 8.500377], [4.199152, 1.294324, 16.705171], [1.614391, 4.527912, 48.75764], [1.623684, 4.529323, 7.927614], [1.616665, 4.524376, 16.150066], [4.530684, 4.191677, 8.500377], [4.528861, 4.197395, 16.707268], [0.284039, -0.140951, 2.046367], [0.377226, 0.03562, 10.267495], [0.355985, 0.137003, 18.479201], [2.622599, 2.760916, 2.048005], [2.529774, 2.94262, 10.267495], [2.522709, 2.821021, 18.477461], [1.351836, 1.548516, 4.398655], [1.283316, 1.622323, 12.607375], [1.318156, 1.595251, 20.841222], [4.193627, 1.275863, 3.86793], [4.190316, 1.284677, 12.034612], [4.19855, 1.293152, 20.255917], [1.555711, 4.455948, 4.397253], [1.623684, 4.529323, 12.607375], [1.636263, 4.539892, 20.815959], [4.527994, 4.182019, 3.868184], [4.530684, 4.191677, 12.034612], [4.50767, 4.221631, 20.272923], [5.434723, 5.718199, 6.163093], [5.436774, 5.77838, 14.374493], [3.285864, 2.81125, 6.163617], [3.284226, 2.87138, 14.374493], [3.265427, 2.789705, 22.577883], [0.013596, 0.048167, -0.030069], [5.814, 5.814, 8.213996], [5.817227, 5.801615, 16.421047], [2.907, 2.907, 8.213996], [2.91302, 2.927041, 16.42588], [5.817936, 5.859942, 4.117832], [5.814, 5.814, 12.320994], [5.830311, 5.77331, 20.531347], [2.903114, 2.954812, 4.120696], [2.907, 2.907, 12.320994], [2.90992, 2.941574, 20.52997], [2.969499, 6.072622, 2.045705], [2.946276, 5.752976, 10.267495], [2.975494, 5.890006, 18.497392], [5.750606, 3.153517, 2.0494], [5.774724, 2.845976, 10.267495], [5.803741, 2.746558, 18.468349], [2.874645, 0.170346, 6.154146], [2.867724, 0.061024, 14.374493], [0.034197, 3.07669, 6.155571], [0.039276, 2.968024, 14.374493], [0.040169, 2.760956, 22.576228], [1.247123, 1.678057, 24.369918], [1.244006, 1.675295, 32.485351], [1.248357, 1.680658, 40.644742], [4.17101, 1.265153, 24.951176], [4.150726, 1.245416, 33.092859], [4.154599, 1.252366, 41.252365], [4.14155, 1.2108, 0.184823], [1.721504, 4.62574, 24.38114], [1.672356, 4.580277, 32.490424], [1.675441, 4.586306, 40.649826], [4.556752, 4.179424, 24.976596], [4.579076, 4.150398, 33.097931], [4.58239, 4.157006, 41.25731], [4.600326, 4.120238, 0.187955], [0.417864, 0.110644, 26.67249], [0.423583, 0.105478, 34.835313], [0.42635, 0.114704, 42.993058], [2.491569, 2.988401, 26.701084], [2.497183, 3.002044, 34.849575], [2.499368, 3.011159, 43.003092], [1.308888, 1.620778, 29.027538], [1.311908, 1.628774, 37.184683], [1.310198, 1.642904, 45.332235], [4.196373, 1.30333, 28.417801], [4.197555, 1.311065, 36.569799], [4.194845, 1.315711, 44.727511], [1.62876, 4.514322, 29.018029], [1.62916, 4.519305, 37.176005], [1.634065, 4.532731, 45.32323], [4.516014, 4.191323, 28.402395], [4.514807, 4.201597, 36.561121], [4.520754, 4.208662, 44.719822], [5.427357, 5.94487, 22.570719], [5.399567, 5.717499, 30.749708], [5.403132, 5.724892, 38.910492], [5.419097, 5.736099, 47.070651], [3.327366, 2.823614, 30.737506], [3.329532, 2.828327, 38.89623], [3.327827, 2.839622, 47.036938], [5.821524, 5.76453, 24.635276], [5.818541, 5.819847, 32.791641], [5.821835, 5.826136, 40.951364], [2.918476, 2.907913, 24.652033], [2.911541, 2.912847, 32.791641], [2.915469, 2.919248, 40.948816], [2.895064, 2.961512, -0.043776], [5.817697, 5.810615, 28.714024], [5.820357, 5.822185, 36.872902], [5.824966, 5.832151, 45.028799], [2.911041, 2.908265, 28.717476], [2.913357, 2.915185, 36.872902], [2.913097, 2.925447, 45.019747], [2.93713, 5.663197, 26.691799], [2.940145, 5.662776, 34.850714], [2.942297, 5.670619, 43.006727], [5.779265, 2.727101, 26.691803], [5.783529, 2.760918, 34.8467], [5.786998, 2.768096, 43.004253], [2.892604, 0.144731, 22.569363], [2.8835, 0.162655, 30.734726], [2.88657, 0.167595, 38.89509], [2.895653, 0.189897, 47.043327], [0.039621, 3.062, 30.737613], [0.043186, 3.069452, 38.899104], [0.039415, 3.087659, 47.051866]]}}, "run_times": ["r²SCAN relaxation of a strained layer in the DFT code, 4 runs (20 atoms): 34 to 100 s each on 16 vCPUs (AMD EPYC).", "r²SCAN bands and permittivity of a strained layer in the DFT code, 2 runs (20 atoms): 93 to 128 s each on 16 vCPUs (AMD EPYC, Intel Xeon).", "r²SCAN, HSE06, dielectric-dependent hybrid and spin–orbit levels of a strained layer in the DFT code, 2 runs (20 atoms): 140 to 195 s each on 16 vCPUs (AMD EPYC).", "r²SCAN relaxation of the superlattice (120 atoms): 890 s on 16 vCPUs (Intel Xeon)."]}